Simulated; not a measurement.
{"formula": "MgCrBO4", "space_group": "Pnma", "property": "magnetic ordering temperature, exchange couplings and magnons", "method": {"name": "r²SCAN+U (U = 1 eV on Cr) fit to collinear orders' energies, with a classical Monte Carlo", "program": "The DFT code and UppASD 6.0.2", "known_error": "On oxides and fluorides with a U it was mostly too low, and came within a quarter of the measured ordering temperature for 7 of 9 in our first test but only 1 of 11 in a second, where it gave 0.1 to 2 times the measured one, and it was far too high for a ferromagnetic iodide."}, "notes": ["The couplings are from the energies of collinear orders, with the relaxed crystal held. 15 runs were made, in cells of up to 56 atoms. The k-meshes have 20 to 40 points.", "The model leaves out anisotropy, which can hold a collinear order against a small gain.", "The Curie–Weiss temperature is much rougher than an ordering temperature, and can have the wrong sign where couplings compete.", "A coupling's neighbours are the number of such pairs that an atom of its first site has, on average.", "With the same couplings, quantum spins S would have mean-field and Curie–Weiss temperatures (S + 1)/S times as large as these classical ones.", "With a U the couplings and magnons may still be too strong. Classical spins order too low, which can hide that in the temperature.", "The remaining notes are on the crystal's structure and ground state.", "In our tests on oxides, the gap in r²SCAN with a U missed measured ones by 0.5 eV on average, and was about as often too wide as too narrow.", "r²SCAN+U can choose the wrong magnetic order, or give one to a crystal that really has none."], "caution": "Some of these results are doubtful; see the notes after them.", "structure": {"cell": {"a": 9.939, "b": 5.792, "c": 4.424}, "sites": [["Mg", "4c", 0.2244, 0.25, 0.4886], ["Cr", "4a", 0, 0, 0], ["B", "4c", 0.4088, 0.25, 0.9162], ["O", "4c", 0.0509, 0.25, 0.7268], ["O", "4c", 0.4124, 0.25, 0.245], ["O", "8d", 0.1544, 0.5437, 0.2786]], "relaxed_in": "r²SCAN+U (U = 1 eV on Cr)", "starting_structure": "a guess, made by putting other elements into another crystal's structure, and relaxing or resizing it with learned potentials"}, "values": {"neel_temperature_K": null, "mean_field_temperature_K": null, "curie_weiss_temperature_K": -96, "model_keeps_the_order": false, "magnon_bandwidth_meV": null, "mean_spins_with_what_they_induce_μB": {"Cr": 3.0}, "chief_couplings": [{"pair": "Cr–Cr", "distance_Å": 2.9, "neighbours": 2, "spins": "opposed", "J_meV": -12.6}, {"pair": "Cr–Cr", "distance_Å": 4.42, "neighbours": 2, "spins": "parallel", "J_meV": 0.04}, {"pair": "Cr–Cr", "distance_Å": 5.29, "neighbours": 4, "spins": "opposed", "J_meV": 0.22}, {"pair": "Cr–Cr", "distance_Å": 5.44, "neighbours": 4, "spins": "opposed", "J_meV": -0.04}, {"pair": "Cr–Cr", "distance_Å": 5.79, "neighbours": 2, "spins": "parallel", "J_meV": -0.22}, {"pair": "Cr–Cr", "distance_Å": 6.16, "neighbours": 8, "spins": "parallel", "J_meV": 0.0}]}, "ground_state": {"method": "r²SCAN+U", "program": "dft", "energy_above_hull_meV_per_atom": 0, "magnetic_order": "antiferromagnetic"}, "notes_on_the_results": {"notes": ["These values belong to the calculated collinear order, which may well not be the real one, and another order would have others. With no atom moved, an order that alternates from cell to cell lies 0.7 meV per Cr lower than the order that the search found.", "They are fitted to E = −Σ J e·e over pairs of unit vectors, so a positive J favours parallel spins. There are 7 couplings, out to 6.2 Å, which take in those of longer bonds. The fit misses the energies by 0.01 meV per spin, where those energies span 26 meV per spin. One of the orders lies 0.73 meV per spin below the calculated order.", "All of one atom's couplings add up to: Cr +24.2 meV. In such a sum each counts as positive where it favours this order. In the model, parallel spins lie 25 meV per spin above this order, with the structure held.", "Cooled in UppASD, the model ends in a spiral or canted state, 0.73 meV per spin below this order. That gain is 5.7% of the cooled state's energy. In that state the Cr–Cr pairs at 5.29 Å that are opposed in this order have a mean cosine of +0.99, and the Cr–Cr pairs at 5.44 Å that are opposed in this order have a mean cosine of −0.06.", "In a classical Monte Carlo (UppASD) the cooled state orders at 15 K, against 99 K in mean field. Since that state isn't the collinear order that was calculated, neither of its temperatures is given as a value. In one direction its order has next to no stiffness, since its layers or chains are hardly coupled or since couplings cancel, and a lone layer or chain of such spins never quite orders. So the Monte Carlo's figure is only an estimate: the temperature at which the order spreads across the finite sample that was simulated, or across one of its layers. Whether and where the real crystal orders would depend on its anisotropy and on quantum fluctuations, which are left out."]}, "run_times": {"this_property": ["r²SCAN+U single point, 14 runs (spin-polarised): from 9 s (28 atoms, 40 k-points) to 39 s (56 atoms, 24 k-points) on 16 vCPUs (AMD EPYC), summing to 4.7 min.", "r²SCAN+U single point (28 atoms, 40 k-points, spin-polarised): 36 s on 4 vCPUs (AMD EPYC).", "UppASD, classical Heisenberg Monte Carlo temperature scan with the model's ground state (4 spins and 44 couplings per cell, supercells of some thousands of spins): 2.4 min on 16 vCPUs (AMD EPYC).", "Together these used 1.9 vCPU-hours."]}}